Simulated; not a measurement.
{"formula": "Mg2ZnSe2S", "space_group": "Cmc2_1", "property": "band gap", "method": {"name": "HSE06, without phonons or spin–orbit coupling, but for the values that name the coupling", "program": "dft", "known_error": "In our tests on 150 semiconductors to which it gave 1 to 4 eV, HSE06 missed the measured gap by 0.3 eV on average, and was up to about 1 eV too narrow in ionic ones."}, "notes": ["In our tests on 16 gaps under 4 eV, HSE06 with the coupling was 0.2 eV narrower than measured on average, and it can be 1 eV narrower in an ionic crystal."], "structure": {"cell": {"a": 12.333, "b": 7.062, "c": 6.575}, "sites": [["Mg", "8b", 0.1597, 0.1745, 0], ["Zn", "4a", 0, 0.3481, 0.4815], ["Se", "8b", 0.1596, 0.1751, 0.6086], ["S", "4a", 0, 0.3474, 0.1233]], "relaxed_in": "r²SCAN", "starting_structure": "a calculated one from the Alexandria database"}, "values": {"band_gap_eV": 3.54, "gap_type": "direct", "valence_top_at": "Γ", "conduction_bottom_at": "Γ", "least_direct_gap_eV": 3.54, "band_gap_with_spin_orbit_eV": 3.47}, "ground_state": {"method": "r²SCAN", "program": "dft", "energy_above_hull_meV_per_atom": 30, "band_gap_eV": 3.13, "magnetic_order": "none"}, "notes_on_the_results": {"notes": ["The gap with spin–orbit coupling is HSE06's, less the 0.07 eV that the coupling takes from the gap in r²SCAN on this structure."]}, "run_times": {"this_property": ["HSE06 single point (12 atoms, 3×3×3 k-mesh): 23 s on 16 vCPUs (AMD EPYC).", "r²SCAN+SOC single point with band energies (12 atoms, 36 k-points, with a search for the band edges): 5.1 min on 16 vCPUs (Intel Xeon).", "Together these used 88 vCPU-minutes.", "Of these, the runs added for a study of the band edges with spin–orbit coupling used 82 vCPU-minutes."]}}